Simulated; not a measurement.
{"formula": "SrAg2PbBr6", "space_group": "R-3", "property": "band gap", "method": {"name": "HSE06, without phonons or spin–orbit coupling, but for the values that name the coupling", "program": "dft", "known_error": "In our tests on ten halides of Tl or Pb, HSE06 without spin–orbit coupling missed the measured gap by 0.3 eV on average, either way."}, "notes": ["HSE06's band edges were sought on its k-mesh, at points where the ground state's bands lie at or near their edges, and where its own levels pointed to a narrower gap. So a place that symmetry doesn't fix is usually taken from those bands, and is only rough.", "The change that spin–orbit coupling makes to the gap is from HSE06 made self-consistent with it.", "In our tests on five halides of Tl or Pb, HSE06's gap with the coupling was 0.4 to 1.0 eV narrower than the measured one.", "Coordinates of k are in the reciprocal axes of the conventional cell."], "caution": "The crystal's structure or ground state is in some doubt; see the notes after the results.", "structure": {"cell": {"a": 7.232, "c": 21.113}, "sites": [["Ag", "6c", 0, 0, 0.3318], ["Sr", "3a", 0, 0, 0], ["Pb", "3b", 0, 0, 0.5], ["Br", "18f", 0.0051, 0.3519, 0.9206]], "relaxed_in": "r²SCAN+rVV10", "starting_structure": "a calculated one from the Alexandria database"}, "values": {"band_gap_eV": 4.01, "gap_type": "indirect", "valence_top_at": "near k = (0.54, −0.21, 0.78)", "conduction_bottom_at": "near k = (0, 0, 1)", "least_direct_gap_eV": 4.18, "least_direct_gap_at": "zone-boundary point k = (0.5, 0, 0.5)", "band_gap_with_spin_orbit_eV": 3.46, "least_direct_gap_with_spin_orbit_eV": 3.49}, "ground_state": {"method": "r²SCAN+rVV10", "program": "dft", "energy_above_hull_meV_per_atom": 52, "band_gap_eV": 3.32, "band_gap_with_spin_orbit_eV": 2.79, "magnetic_order": "none"}, "notes_on_the_results": {"notes": ["The remaining notes are on the crystal's structure and ground state.", "The crystal's relaxation began in space group P1 with 10 atoms in the primitive cell, and ended within 0.03 Å of the higher symmetry of space group R-3.", "Started from a learned potential's guess instead, DFT relaxes the crystal into another form, with space group R3 and 31.29 Å³ per atom, which is 7 meV per atom lower, and which the energy above the hull doesn't count."]}, "run_times": {"this_property": ["HSE06 single point with band energies, 2 runs (10 atoms): 37 s (12 k-points, bands at 4 k-points) and 67 s (3×3×3 k-mesh, bands at 10 k-points) on 16 vCPUs (Intel Xeon).", "HSE06+SOC single point with band energies (10 atoms, 12 k-points, bands at 4 k-points): 3.9 min on 16 vCPUs (Intel Xeon).", "Together these used 90 vCPU-minutes."]}}